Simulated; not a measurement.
{"formula": "EuScSi2O7", "space_group": "C2", "property": "Mössbauer parameters", "of": {"nucleus": "151Eu"}, "method": {"name": "r²SCAN", "program": "dft", "known_error": "In our tests its isomer shifts missed 26 measured ones by 1.3 mm/s on average, of a range of 14."}, "notes": ["The parameters are for atoms at rest. Velocities are for the γ ray of 21.54 keV. The coupling is eQVzz, for the ground level's tabulated quadrupole moment Q of +903 mb (Stone, IAEA, INDC(NDS)-0833, 2021).", "The isomer shift is against EuF₃, from the density at the nucleus by a straight line that is fitted to the measured shifts of 26 sites. It spreads the shifts of Eu(II) about half as widely again as they are measured. For Eu(III) it has held only in oxides and a fluoride. Beside Cl and Br, r²SCAN left that ion partly divalent, and its shift 4 mm/s too low. We haven't compared this nucleus's calculated couplings with measured ones.", "Spin–orbit coupling is left out, which can move the gradients at and beside Eu. In our tests it moved some heavy elements' by next to nothing, and Bi's in Bi₂Se₃ by over half.", "The gradients are those of the magnetic state, whose order, uneven filling of the orbitals or slight distortion can give a site a gradient or an asymmetry that the structure's symmetry forbids.", "The line was fitted to shifts from −13.6 to +0.8 mm/s, so one outside that range may be further off.", "The remaining notes are on the crystal's structure and ground state.", "r²SCAN puts Eu's filled 4f levels too high, which narrows the gap of a compound of divalent Eu or closes it, and its volume can be 5% too small. It also binds trivalent Eu too weakly, by about 0.6 eV for each Eu atom beyond its usual error, in our test against measurement.", "Beside the open 4f shell of trivalent Ce, Eu or Yb, the gap in r²SCAN usually opens at the 4f levels, and was 4 to 8 times too narrow in our tests on five oxides.", "r²SCAN can choose the wrong magnetic order, or give one to a crystal that really has none."], "caution": "The crystal's structure or ground state is in some doubt; see the notes after the results.", "structure": {"cell": {"a": 6.797, "b": 8.773, "c": 4.661, "beta": 101.4}, "sites": [["Eu", "2a", 0, 0, 0], ["Sc", "2a", 0, 0.6098, 0], ["Si", "4c", 0.2166, 0.2927, 0.4148], ["O", "2b", 0, 0.2475, 0.5], ["O", "4c", 0.1209, 0.7967, 0.28], ["O", "4c", 0.2058, 0.4515, 0.2315], ["O", "4c", 0.2394, 0.6503, 0.788]], "relaxed_in": "r²SCAN", "starting_structure": "a calculated one from the Alexandria database"}, "values": {"sites": {"Eu": {"isomer_shift_mm_per_s": 1.8, "quadrupole_coupling_mm_per_s": null}}}, "ground_state": {"method": "r²SCAN", "program": "dft", "energy_above_hull_meV_per_atom": 8, "magnetic_order": "ferromagnetic", "kind_of_order_is_decided_in_this_method": false}, "notes_on_the_results": {"notes": ["At Eu the calculation gives a quadrupole coupling eQVzz of +30.52 mm/s, from Vzz = +24.3 at 67° to its shortest bond (to O) and η = 0.59, with Vzz in 10²¹ V/m².", "No quadrupole coupling is given as a value, since the f shell isn't half full, and this calculation can't be relied on for which of its orbitals are filled.", "No hyperfine field is given, since in our tests at Eu and Gd its contact part was 3 to 8 times the whole measured field.", "The remaining notes are on the crystal's structure and ground state.", "Its Eu has a moment of about 6 μB, which marks it as trivalent, or nearly so. The real trivalent ion has no moment in its ground state, since its orbital moment, which is left out here, cancels its spin. r²SCAN also puts its one empty majority-spin 4f level at or just above the Fermi level, which closes any real gap or makes it far too narrow.", "The magnetic order is undecided, since the lowest states are too close to rank with confidence."]}, "run_times": {"this_property": ["r²SCAN single point with electric field gradients (11 atoms, 288 k-points, spin-polarised): 55 s on 16 vCPUs (Intel Xeon)."]}}